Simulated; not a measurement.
{"formula": "NbFeSb", "space_group": "F-43m", "property": "point defect", "of": {"defect": "C on Sb's site"}, "method": {"name": "HSE06 supercell at one k-point, with the atoms held where r²SCAN left them after a search in PBEsol, and corrected for its size", "program": "VASP 6.6.1, with our DFT code for the band gap and the permittivities, and pydefect 0.10.1 for the correction"}, "notes": ["Charges from +1 to −1 were calculated, in a supercell of 48 atoms whose images lie 10.3 Å apart. There, at one mean-value k-point, away from Γ, VASP relaxed eleven defect structures with PBEsol, and then, with r²SCAN, the best at each charge that the defect held. A relaxation stops, often at its first step in the second functional, once it is predicted to gain under 4 meV more in the first or 8 meV in the second, and that gain is counted. One that runs out of steps may have up to 50 meV left. The size correction (after Kumagai and Oba) uses a static permittivity of 41.", "VASP then ran HSE06 on three of the defect's structures and on the perfect cell, with the atoms held. Those are the states that were stable in r²SCAN or might become so, and the hybrid hasn't tested any other charge. The valence-band top is the perfect cell's highest level, moved by r²SCAN's step from its k-point to the true top, and the gap of 1.3 eV is HSE06's by our DFT code. These values leave out spin–orbit coupling, which hardly changes the ground state's gap.", "HSE06 may make the gap of a non-magnetic compound of Fe far too wide, as it does pyrite's by over 1 eV, so levels may lie nearer one edge or both than is given."], "caution": "Some of these results are doubtful; see the notes after them.", "structure": {"cell": {"a": 5.925}, "sites": [["Nb", "4a", 0, 0, 0], ["Fe", "4c", 0.25, 0.25, 0.25], ["Sb", "4b", 0.5, 0.5, 0.5]], "relaxed_in": "r²SCAN", "starting_structure": "a calculated one from the Materials Project"}, "values": {"host_band_gap_eV": 1.26, "stable_charges": null, "transition_levels": null}, "ground_state": {"method": "r²SCAN", "program": "our DFT code", "energy_above_hull_meV_per_atom": 0, "magnetic_order": "none"}, "notes_on_the_results": {"notes": ["The defect seems to be neutral at every Fermi level, with no level found in the gap. No positive state was found to be stable in the gap. No negative state was found to be stable in the gap.", "Counting from the valence-band top, the study from r²SCAN's energies, in the same gap, has (0/−1) at 0.51 eV. Not all of that study's levels are settled.", "At a charge of 0, with one unpaired electron, it has 3 Fe at 2.17 to 2.26 Å and 3 Nb at 2.55 Å, where Sb had 4 Fe at 2.57 Å and 6 Nb at 2.96 Å (of which 3 Nb are now 3.19 to 3.27 Å away and 1 Fe is now 3.21 Å away), and lies 0.6 Å off the site.", "At a charge of 0 the host's own atoms have taken moments in the hybrid, which the runs without spin lack. That can make it far too stable, so these levels and energies can't be trusted. This method has missed carriers that trap themselves on low-spin Co in its oxides, so it may miss one on Fe here, and a level near a band edge may in truth be deeper.", "In our runs such a defect very seldom keeps an odd electron at every Fermi level, so another stable charge and its level may well have been missed. Only the nearest neighbours are listed, so longer bonds may be left out.", "The remaining notes are on the crystal's structure and ground state.", "Without spin–orbit coupling, a narrow gap in r²SCAN of a compound of Sb, Te, Hg or Tl can be too wide as well as too narrow."], "on_the_method": {"known_error": "Only two deep acceptors' levels were checked, which were 0.06 and 0.13 eV deeper than measured."}}, "run_times": {"this_property": ["Our DFT code, r²SCAN single point (3 atoms, 6×6×6 k-mesh): 4 s on 4 vCPUs (AMD EPYC).", "Our DFT code, HSE06 single point with band energies (3 atoms, 7×7×7 k-mesh, bands at 4 k-points): 35 s on 16 vCPUs (AMD EPYC).", "Our DFT code, r²SCAN single point with band energies (3 atoms, 7×7×7 k-mesh, bands at 4 k-points): 4 s on 4 vCPUs (AMD EPYC).", "Our DFT code, r²SCAN DFPT Γ-point phonons, permittivity and Born charges with their ground state (3 atoms, 432 k-points, further k-points of its own for the field's response): 15 s on 4 vCPUs (AMD EPYC).", "pydefect, finite-size charge corrections, 10 runs: 2 s each on 4 vCPUs, summing to 20 s.", "Its runs, timed or not, include those on the perfect crystal, and the semilocal search for the defect's structures."]}}